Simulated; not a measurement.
{"subject": "a clean grain boundary", "material": "Zr (hcp)", "boundary": "(11-24)[1-100] symmetric tilt boundary", "method": "Plane-wave PAW DFT in our DFT code, at 0 K, without vibrations or spin–orbit coupling. The cell is a periodic bicrystal of 52 atoms, with two equivalent boundaries about 13 Å apart. r²SCAN relaxed its atoms (to 0.01 eV/Å, from a shaken start in place of the program's test for saddles) and its third vector, with the other two held at r²SCAN's bulk lattice. The boundary's energy is the bicrystal's excess over the perfect crystal, on the same k-points in the plane. The work of separation is the energy to part one boundary into two faces in the same repeat, so it has no plastic work and no larger reconstruction. The faces are as the cut leaves them, and may keep part of the boundary. r²SCAN relaxed the faces on a coarser mesh, and their energy is on the bicrystal's. The values in PBEsol and RPBE are single points on r²SCAN's structures, scaled evenly to each method's own bulk volume. The bicrystal's mesh has 80 k-points, a Gaussian smearing of 0.15 eV is extrapolated to none, and the smooth cutoff's middle is 450 eV in r²SCAN, 450 eV in PBEsol and 450 eV in RPBE. The search for lower electronic states was on for these energies.", "search": "Potentials only proposed the structures. 10,221 trials, many with annealing, varied the grains' slide and the boundary's number of atoms, in repeats of up to 2 coincidence cells. Most ran on the learned potential NEP89, and the learned potential PET-MAD ranked the best. The first two searches, which were independent, did not end on the same energy. r²SCAN relaxed 5 candidates, and this is the lowest that ended soundly, or the simplest within 0.003 J/m² plus 0.7% of it. The cut is the weakest that the potential found among 37 flat and wavy ones, with the two weakest compared in r²SCAN.", "lab_check": "This sort missed its lab check, of clean boundaries in metals. The median of three of our higher-energy boundaries stood for a polycrystal. The energies were measured hot, and ours are at 0 K. Works of separation are unchecked.", "our_tests": "These are of samples from all our crystals. Of 62 boundaries searched again, about three times as long and from other seeds, 4 fell by 3 to 5% in energy and no other by over 1%. In 30, grains 1.7 times as thick changed the energy by 1.3% on average (at most 6.5%), and the excess volume by 0.03 Å (10% of its mean). Relaxing 13 again, with no symmetry and the program's own tolerances and test for saddles, left 12 within 0.5%, while one grain of the other transformed. On six, VASP's r²SCAN was within 3% of our DFT code's in the work of separation, and in the energy within 4%, or 0.003 J/m² for a twin of 0.02.", "doubts": ["In our r²SCAN single points the ω phase lies about 15 meV an atom below hcp, so an ω-like core would be favoured.", "Some of these results are doubtful; see the notes after them."], "geometry": {"relation": "The upper grain is the lower one turned by 180° about the boundary's normal.", "disorientation_deg": 77, "lower_grain's_directions": {"x": "[1-100]", "y": "[22-4-3]"}, "r²SCAN_lattice_constants_A": [3.245, 3.245, 5.154], "in_series": ["symmetric tilt about [1-100], at 77° (the tilt angle, which is 0° on (0001))", "twins by 180° about the boundary's normal"]}, "boundary_energy_J_m2": {"r²SCAN": 0.494, "PBEsol": 0.52, "RPBE": 0.514}, "work_of_separation_J_m2": {"r²SCAN": 3.36, "PBEsol": 3.46, "RPBE": 2.85}, "agreement": "The methods agree on the sign of the boundary's energy, and span 5% of r²SCAN's value. The methods agree on the sign of the work of separation, and span 18% of r²SCAN's value.", "r²SCAN_plain_faces": {"about": "r²SCAN relaxed the perfect crystal's slab, 14 Å thick or more and in its smallest repeat, at the flat cut on this plane that the potential found weakest. Where the grains' planes differ, it's the mean of their two slabs. The work to those faces is the work of that cleaving less the boundary's energy.", "work_of_cleaving_the_perfect_crystal_J_m2": 3.88, "work_of_separation_to_those_faces_J_m2": 3.38}, "r²SCAN_form": {"about": "A bond joins atoms within 3.9 Å. An atom is disturbed if its nearest shells, of twelve or more atoms, lie, as a root mean square, over a tenth of the shortest bond from their places in either grain. A hole's radius is the distance from its middle to the nearest nucleus. Counts are for one boundary.", "excess_volume_A3_per_A2": 0.17, "repeat_in_coincidence_cells": 1, "repeat's_area_A2": 46.6, "the_boundary's_plane_is": "a glide plane", "disturbed_atoms_per_nm2": 30.1, "net_bonds_missing_per_nm2": 8.6, "bonds_cut_in_separation_per_nm2": 42.9, "shortest_distances_A": {"bicrystal": {"Zr–Zr": 3.01}, "bulk": {"Zr–Zr": 3.19}}, "roomiest_hole's_radius_A": {"bicrystal": 2.27, "bulk": 2.27}}, "r²SCAN_sites": {"about": "The 6 most disturbed of the boundary's unlike sites, and then the bulk's.", "columns": ["element", "height_over_the_boundary_A", "in_each_repeat", "bonds", "shortest_bond_A", "mean_bond_A", "voronoi_volume_A3"], "rows": [["Zr", 0.0, 2, 10, 3.05, 3.13, 23.4], ["Zr", 1.4, 4, 10, 3.01, 3.14, 23.0], ["Zr", 1.65, 4, 13, 3.05, 3.36, 25.3], ["Zr", 3.16, 4, 12, 3.08, 3.23, 23.5], ["Zr", 4.23, 4, 12, 3.01, 3.23, 23.1], ["Zr", 4.97, 4, 12, 3.1, 3.27, 24.6], ["Zr", "bulk", null, 12, 3.19, 3.22, 23.5]]}, "r²SCAN_structure": {"about": "The relaxed bicrystal, in Cartesian Å. One boundary lies at z = 13.29, and the other at about 0.", "cell": [[5.621, 0.0, 0.0], [0.0, 8.288, 0.0], [0.0, 0.0, 26.58]], "atoms": ["Zr 1.41 3.86 0.00", "Zr 4.22 8.01 0.00", "Zr 3.67 5.33 1.40", "Zr 1.95 1.19 1.40", "Zr 0.87 6.51 1.65", "Zr 4.76 2.36 1.65", "Zr 3.97 7.93 3.16", "Zr 1.65 3.79 3.16", "Zr 0.92 0.97 4.23", "Zr 4.70 5.12 4.23", "Zr 3.81 2.23 4.97", "Zr 1.81 6.37 4.97", "Zr 4.69 7.67 6.18", "Zr 0.93 3.53 6.18", "Zr 3.74 4.76 7.11", "Zr 1.88 0.61 7.11", "Zr 4.62 1.91 8.32", "Zr 1.00 6.06 8.32", "Zr 1.89 3.17 9.06", "Zr 3.73 7.32 9.06", "Zr 1.16 0.36 10.13", "Zr 4.46 4.50 10.13", "Zr 1.94 5.92 11.64", "Zr 3.68 1.78 11.64", "Zr 0.86 2.95 11.89", "Zr 4.76 7.10 11.89", "Zr 4.22 4.43 13.29", "Zr 1.41 0.28 13.29", "Zr 1.95 2.95 14.69", "Zr 3.67 7.10 14.69", "Zr 4.76 1.78 14.94", "Zr 0.87 5.92 14.94", "Zr 1.65 0.36 16.45", "Zr 3.97 4.50 16.45", "Zr 4.70 7.32 17.52", "Zr 0.92 3.17 17.52", "Zr 1.81 6.06 18.26", "Zr 3.81 1.91 18.26", "Zr 0.93 0.61 19.47", "Zr 4.69 4.76 19.47", "Zr 1.88 3.53 20.40", "Zr 3.74 7.67 20.40", "Zr 1.00 6.37 21.61", "Zr 4.62 2.23 21.61", "Zr 3.73 5.12 22.35", "Zr 1.89 0.97 22.35", "Zr 4.46 7.93 23.42", "Zr 1.16 3.79 23.42", "Zr 3.68 2.36 24.93", "Zr 1.94 6.51 24.93", "Zr 4.76 5.33 25.18", "Zr 0.86 1.19 25.18"]}, "notes_on_the_results": {"doubts": ["A lower candidate was set aside, since its grains had distorted to their middles or its relaxation hadn't ended.", "With all its atoms free, the cleaved cell's thin grains or its second boundary changed, and r²SCAN's work of separation was 2.90 J/m². So the half of it around that boundary was held, which can leave the work a few per cent high.", "On the final mesh the cleaved cell has a force of 0.3 eV/Å left, counting its held atoms.", "The grains are distorted even in their middles (an atom's neighbours lie up to 0.15 Å from their places), so the two boundaries interact. ", "54% of the cell's atoms fit neither grain, so this is a wide layer, perhaps of another phase, whose energy needn't be a sharp boundary's and may depend on the cell.", "In r²SCAN the cleaved cell is spin-polarised."]}, "run_times": ["search for the boundary's low forms, on the learned potential NEP89 (in LAMMPS) and the learned potential PET-MAD, 4 runs: 296 to 1,022 s each on 16 vCPUs (AMD EPYC).", "r²SCAN relaxation of the bulk, in our DFT code (2 atoms): 30 s on 16 vCPUs (AMD EPYC).", "r²SCAN relaxation of one form of the boundary, with single points of it and of the perfect crystal, in our DFT code, 5 runs (52 to 56 atoms): 279 to 503 s each on 16 vCPUs (AMD EPYC 9755, Intel Xeon).", "r²SCAN single points of the bicrystal and the perfect crystal, in our DFT code (52 atoms): 344 s on 16 vCPUs (AMD EPYC).", "search for the weakest cut, on the learned potential PET-MAD, 2 runs (52 atoms): 46 to 54 s each on 16 vCPUs (Intel Xeon).", "r²SCAN relaxation and single point of the cleaved cell, in our DFT code, 4 runs (52 atoms): 3,235 to 13,170 s each on 16 vCPUs (AMD EPYC, Intel Xeon).", "PBEsol relaxation of the bulk, in our DFT code (2 atoms): 18 s on 16 vCPUs (AMD EPYC).", "PBEsol single points of the bicrystal and the perfect crystal, in our DFT code (52 atoms): 21 s on one H100.", "PBEsol single point of the cleaved cell, in our DFT code (52 atoms): 21 s on one H100.", "RPBE relaxation of the bulk, in our DFT code (2 atoms): 19 s on 16 vCPUs (AMD EPYC).", "RPBE single points of the bicrystal and the perfect crystal, in our DFT code (52 atoms): 25 s on one H100.", "RPBE single point of the cleaved cell, in our DFT code (52 atoms): 33 s on one H100.", "search for the perfect crystal's weakest flat cut, on the learned potential PET-MAD (28 atoms): 18 s on 8 vCPUs (AMD EPYC).", "r²SCAN relaxation and single point of the cleaved cell, in our DFT code (28 atoms): 65 s on one H100."]}